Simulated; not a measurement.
{"formula": "Cu3Nb2O8", "space_group": "P-1", "property": "infrared spectrum", "method": {"name": "r²SCAN, from the harmonic vibrations at Γ and the Born charges, with those charges from Berry phases, and with the electronic permittivity in HSE06", "program": "dft", "known_error": "In our tests of r²SCAN on 200 measured infrared and Raman lines of 41 crystals, half of the frequencies were within 1.6% and nine in ten within 7%, soft ones worst, but no intensity was compared with a measurement; none of those tests was on a magnet."}, "notes": ["In our tests HSE06's electronic permittivity was 5% below the measured one in MnO, and 7 to 25% below PBEsol+U's in four oxides.", "By symmetry, the optical modes are 18Ag, seen in Raman spectra alone; and 18Au, seen in infrared spectra alone.", "Only a few kinds of bond are examined in naming a mode's motion, so it may also stretch others.", "The lines are at their harmonic, transverse frequencies. Stability away from Γ wasn't calculated. Intensities are areas, averaged over directions and for a mole of the formula as it's written. A relative one has the largest as 100, and is null where symmetry forbids the line. Only the main shares of the kinetic energy are given.", "The remaining notes are on the crystal's structure and ground state.", "A crystal with this formula and space group has been made, but this one began from another, predicted structure, and needn't have the same arrangement of atoms.", "r²SCAN can choose the wrong magnetic order, or give one to a crystal that really has none."], "caution": "Some of these results are doubtful; see the notes after them.", "values": {"infrared_active_lines": 18, "strongest_line_cm-1": 601, "its_intensity_km_per_mol": 2651, "total_intensity_km_per_mol": 11329, "highest_polar_longitudinal_frequency_cm-1": 911, "lines": [{"frequency_cm-1": 66, "symmetry": "Au", "relative_intensity": 0, "raman_active": false, "kinetic_energy": "Cu 65%, O 28%"}, {"frequency_cm-1": 86, "symmetry": "Ag", "relative_intensity": null, "raman_active": true, "kinetic_energy": "Cu 84%"}, {"frequency_cm-1": 118, "symmetry": "Ag", "relative_intensity": null, "raman_active": true, "kinetic_energy": "Nb 57%, O 31%"}, {"frequency_cm-1": 127, "symmetry": "Ag", "relative_intensity": null, "raman_active": true, "kinetic_energy": "O 59%, Cu 29%"}, {"frequency_cm-1": 128, "symmetry": "Au", "relative_intensity": 0, "raman_active": false, "kinetic_energy": "Cu 70%, O 21%"}, {"frequency_cm-1": 148, "symmetry": "Au", "relative_intensity": 7, "raman_active": false, "kinetic_energy": "O 46%, Nb 30%, Cu 24%"}, {"frequency_cm-1": 162, "symmetry": "Ag", "relative_intensity": null, "raman_active": true, "kinetic_energy": "Nb 57%, Cu 24%, O 19%"}, {"frequency_cm-1": 172, "symmetry": "Ag", "relative_intensity": null, "raman_active": true, "kinetic_energy": "O 58%, Nb 23%, Cu 18%"}, {"frequency_cm-1": 177, "symmetry": "Au", "relative_intensity": 12, "raman_active": false, "kinetic_energy": "O 47%, Cu 45%"}, {"frequency_cm-1": 187, "symmetry": "Au", "relative_intensity": 2, "raman_active": false, "kinetic_energy": "Cu 67%, O 26%"}, {"frequency_cm-1": 219, "symmetry": "Ag", "relative_intensity": null, "raman_active": true, "kinetic_energy": "O 76%, Cu 17%"}, {"frequency_cm-1": 228, "symmetry": "Au", "relative_intensity": 23, "raman_active": false, "kinetic_energy": "O 64%, Nb 19%, Cu 18%"}, {"frequency_cm-1": 259, "symmetry": "Ag", "relative_intensity": null, "raman_active": true, "kinetic_energy": "O 67%, Nb 31%"}, {"frequency_cm-1": 268, "symmetry": "Au", "relative_intensity": 11, "raman_active": false, "kinetic_energy": "O 60%, Cu 38%"}, {"frequency_cm-1": 276, "symmetry": "Au", "relative_intensity": 2, "raman_active": false, "kinetic_energy": "O 61%, Cu 26%"}, {"frequency_cm-1": 278, "symmetry": "Ag", "relative_intensity": null, "raman_active": true, "kinetic_energy": "O 66%, Nb 22%"}, {"frequency_cm-1": 301, "symmetry": "Ag", "relative_intensity": null, "raman_active": true, "kinetic_energy": "Cu 60%, Nb 25%"}, {"frequency_cm-1": 303, "symmetry": "Au", "relative_intensity": 0, "raman_active": false, "kinetic_energy": "O 58%, Cu 24%, Nb 17%"}, {"frequency_cm-1": 339, "symmetry": "Au", "relative_intensity": 2, "raman_active": false, "kinetic_energy": "Cu 47%, O 33%, Nb 20%"}, {"frequency_cm-1": 347, "symmetry": "Ag", "relative_intensity": null, "raman_active": true, "kinetic_energy": "O 88%"}, {"frequency_cm-1": 376, "symmetry": "Au", "relative_intensity": 8, "raman_active": false, "kinetic_energy": "O 78%, Cu 19%", "motion": "stretches Cu–O"}, {"frequency_cm-1": 391, "symmetry": "Ag", "relative_intensity": null, "raman_active": true, "kinetic_energy": "O 82%", "motion": "stretches Cu–O"}, {"frequency_cm-1": 416, "symmetry": "Ag", "relative_intensity": null, "raman_active": true, "kinetic_energy": "O 84%"}, {"frequency_cm-1": 423, "symmetry": "Au", "relative_intensity": 10, "raman_active": false, "kinetic_energy": "O 79%", "motion": "stretches Cu–O"}, {"frequency_cm-1": 458, "symmetry": "Ag", "relative_intensity": null, "raman_active": true, "kinetic_energy": "O 87%", "motion": "stretches Cu–O"}, {"frequency_cm-1": 477, "symmetry": "Au", "relative_intensity": 20, "raman_active": false, "kinetic_energy": "O 85%", "motion": "stretches Cu–O"}, {"frequency_cm-1": 527, "symmetry": "Ag", "relative_intensity": null, "raman_active": true, "kinetic_energy": "O 93%", "motion": "stretches Cu–O"}, {"frequency_cm-1": 540, "symmetry": "Au", "relative_intensity": 46, "raman_active": false, "kinetic_energy": "O 85%", "motion": "stretches Cu–O"}, {"frequency_cm-1": 601, "symmetry": "Au", "relative_intensity": 100, "raman_active": false, "kinetic_energy": "O 80%, Nb 19%", "motion": "stretches Nb–O"}, {"frequency_cm-1": 625, "symmetry": "Ag", "relative_intensity": null, "raman_active": true, "kinetic_energy": "O 86%", "motion": "stretches Nb–O"}, {"frequency_cm-1": 639, "symmetry": "Au", "relative_intensity": 88, "raman_active": false, "kinetic_energy": "O 89%", "motion": "stretches Cu–O and Nb–O"}, {"frequency_cm-1": 684, "symmetry": "Ag", "relative_intensity": null, "raman_active": true, "kinetic_energy": "O 92%", "motion": "stretches Nb–O and Cu–O"}, {"frequency_cm-1": 730, "symmetry": "Ag", "relative_intensity": null, "raman_active": true, "kinetic_energy": "O 90%", "motion": "stretches Nb–O and Cu–O"}, {"frequency_cm-1": 735, "symmetry": "Au", "relative_intensity": 52, "raman_active": false, "kinetic_energy": "O 91%", "motion": "stretches Nb–O"}, {"frequency_cm-1": 832, "symmetry": "Au", "relative_intensity": 42, "raman_active": false, "kinetic_energy": "O 94%", "motion": "stretches Nb–O"}, {"frequency_cm-1": 869, "symmetry": "Ag", "relative_intensity": null, "raman_active": true, "kinetic_energy": "O 93%", "motion": "stretches Nb–O"}]}, "structure": {"cell": {"a": 5.714, "b": 5.289, "c": 6.477, "alpha": 79.1, "beta": 95.11, "gamma": 65.28}, "sites": [["Cu", "1a", 0, 0, 0], ["Cu", "2i", 0.2697, 0.154, 0.3383], ["Nb", "2i", 0.3623, 0.367, 0.8364], ["O", "2i", 0.0984, 0.6996, 0.6807], ["O", "2i", 0.2457, 0.1456, 0.0383], ["O", "2i", 0.314, 0.6083, 0.1068], ["O", "2i", 0.3866, 0.1655, 0.6195]], "relaxed_in": "r²SCAN", "starting_structure": "a calculated one from the Open Quantum Materials Database"}, "ground_state": {"method": "r²SCAN", "program": "dft", "energy_above_hull_meV_per_atom": 89, "magnetic_order": "antiferromagnetic"}, "notes_on_the_results": {"notes": ["The second strongest line, at 639 cm⁻¹, is 88% as strong as the strongest, so a small error could make them change places.", "The Born charges, as means over directions and each element's atoms, are 2.03 for Cu, 5.36 for Nb and −2.10 for O. A line's dipole needn't follow from the mean Born charges, since their principal values run from 0.70 to 3.11 for Cu and from −4.34 to −0.78 for O.", "The remaining notes are on the crystal's structure and ground state.", "The crystal's relaxation moved far from the starting structure.", "Another structure of this formula, one from the Materials Project in space group P-1 too but with its atoms arranged differently, lies 60 meV per atom below the crystal.", "Without a U, the gap in r²SCAN of a compound with moments on an open d shell can be several times too narrow."]}, "run_times": {"this_property": ["r²SCAN finite-difference Γ-point phonons with their ground state (26 atoms, 72 k-points, spin-polarised): 1.7 h on 16 vCPUs (AMD EPYC).", "r²SCAN single point with Berry-phase polarisation, 40 runs (26 atoms, 175 k-points, spin-polarised): 5.2 to 17 min each on 16 vCPUs (AMD EPYC), summing to 5.3 h.", "HSE06 single point (26 atoms, 24 k-points, spin-polarised): 2.4 min on 16 vCPUs (AMD EPYC).", "HSE06 DFPT permittivity and Born charges with their ground state (26 atoms, 24 k-points, spin-polarised): 41 min on 32 vCPUs (AMD EPYC).", "Together these used 134 vCPU-hours."]}}